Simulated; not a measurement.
{"formula": "Pd9Si2Sb", "space_group": "P4/mmm", "property": "optical response and colour of a metal", "method": {"name": "r²SCAN", "program": "dft", "known_error": "In our tests on 21 metals, its reflectance near 633 nm missed the measured one by 4 percentage points in the median, but by 19 to 28 in copper, TiN and AuAl₂, and in an earlier test by 38 in VN."}, "notes": ["The spectrum is that of independent particles, without local fields or spin–orbit coupling. The free electrons' damping isn't calculated, but taken as 0.1 eV. The transitions between bands are smeared by 0.1 eV, and their lifetimes, which would smooth peaks and dips, are left out.", "A reflectance is a flat surface's at normal incidence, and the colour is that of its mirror reflection in daylight. They and ε are means over polarisations. The film is free-standing and has that mean ε, and the sunlight is AM1.5G. The sphere is far smaller than the wavelength, and a value for a range is a mean over photon energy.", "The lowest plasmon is taken as the first energy at which ε₁ rises through zero with an ε₂ under 2, or under 5 if that zero is sharp. The strongest peak of energy loss can lie far higher. Over 8 eV ε₁ often grazes zero, so the plasmon can be many eV wide, and another zero could have counted. Its energy hasn't been tested against measurement."], "structure": {"cell": {"a": 3.912, "c": 11.652}, "sites": [["Pd", "1a", 0, 0, 0], ["Pd", "2e", 0, 0.5, 0.5], ["Pd", "2g", 0, 0, 0.3384], ["Pd", "4i", 0, 0.5, 0.1785], ["Si", "2h", 0.5, 0.5, 0.3404], ["Sb", "1c", 0.5, 0.5, 0]], "relaxed_in": "r²SCAN", "starting_structure": "a guess, made by putting other elements into a known structure and scaling its cell"}, "values": {"unscreened_plasma_energy_of_free_electrons_eV": 3.03, "least_unscreened_plasma_energy_over_polarisations_eV": 2.7, "polarisation_of_plasmon_and_onset": "across c", "lowest_plasmon_eV": 14.47, "interband_onset_eV": null, "reflectance_percent": {"450 nm": 64, "550 nm": 66, "633 nm": 64, "650 nm": 64}, "permittivity_at_633_nm": {"ε1": -3.0, "ε2": 36}, "interband_ε2": {"0.5 eV": 30, "0.75 eV": 24, "1 eV": 26, "1.25 eV": 41, "1.5 eV": 52, "2 eV": 35, "3 eV": 14, "5 eV": 6.9}, "plasmonic_quality_−ε1/ε2_at_633_nm": 0.08, "colour_CIELAB": {"L*": 84, "a*": -1, "b*": 1, "C*": 1}, "sunlight_absorbed_by_an_opaque_piece_percent": 38, "daylight_through_a_10_nm_film_percent": 13, "width_of_hyperbolic_range_eV": 0.0, "absorption_of_a_small_sphere_in_water_um2_per_um3": {"400 to 700 nm": 11, "700 to 1350 nm": 2.5}, "mean_interband_ε2_from_800_to_2500_nm": 34}, "ground_state": {"method": "r²SCAN", "program": "dft", "energy_above_hull_meV_per_atom": 176, "magnetic_order": "none"}, "notes_on_the_results": {"notes": ["The free electrons' plasma energy is 3.03 eV (3.2 across c and 2.7 along c). The plasmon is given for light polarised across c, where the crystal conducts best. That polarisation's ε₁ first rises through zero at 0.57 eV, but with an ε₂ of 33 that is too damped to count as a plasmon. The lowest zero that is sharp, or has little loss, is the plasmon at 14.47 eV.", "Up to 8 eV, the mean ε₂ of the transitions between bands has a local peak of 53 at 1.5 eV. For light polarised across c, the ε₂ of the transitions between bands is already over 1 at 0.3 eV, the lowest energy that is looked at, so no onset is given. A clear window, in which it stays under 1 just above the plasmon, is looked for only where the plasmon lies under 5 eV.", "The absorption of a small sphere of it in water has no strong, clear peak between 0.5 and 5 eV, but rises to 59 μm² per μm³ by 5 eV. The sphere's plasmon needs ε₁ near −3.5 and a small ε₂."]}, "run_times": {"this_property": ["r²SCAN single point with independent-particle optics (12 atoms, 324 k-points, 162-point k-mesh for the optics, 195 bands, k·p interpolation between the k-points): 2.7 min on 4 vCPUs (AMD EPYC)."]}}